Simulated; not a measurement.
{"formula": "Mg2SnGeN4", "space_group": "Pmn2_1", "property": "point defect", "of": {"defect": "Al on Mg's site"}, "method": {"name": "HSE06 supercell at one k-point, with the atoms held where r²SCAN left them after a search in PBEsol, and corrected for its size", "program": "VASP 6.6.1, with our DFT code for the band gap and the permittivities, and pydefect 0.10.1 for the correction", "known_error": "Twenty donors' levels were 0.13 eV from measured ones on average, but the eight deeper than 0.1 eV were 0.3 off and the worst 1.2."}, "notes": ["Charges from +1 to −1 were calculated, in a supercell of 64 atoms whose images lie 10.3 Å apart. There, at one mean-value k-point, away from Γ, VASP relaxed ten defect structures with PBEsol, and then, with r²SCAN, the best at each charge that the defect held. A relaxation stops, often at its first step in the second functional, once it is predicted to gain under 4 meV more in the first or 8 meV in the second, and that gain is counted. One that runs out of steps may have up to 50 meV left. The size correction (after Kumagai and Oba) uses a static permittivity of 7.9 to 9.9 by axis.", "Only the nearest neighbours are listed, so longer bonds may be left out.", "The remaining notes are on the crystal's structure and ground state.", "The gap in r²SCAN is typically 20 to 30% too narrow, by our tests."], "caution": "Some of these results are doubtful; see the notes after them.", "values": {"host_band_gap_eV": 2.73, "stable_charges": [1, 0], "transition_levels": [{"charges": "+1/0", "above_valence_band_eV": 2.7, "below_conduction_band_eV": 0.03, "kind": "shallow donor"}]}, "structure": {"cell": {"a": 6.532, "b": 5.856, "c": 5.329}, "sites": [["Mg", "4b", 0.249, 0.1658, 0], ["Sn", "2a", 0, 0.3462, 0.4962], ["Ge", "2a", 0, 0.6665, 0.9935], ["N", "2a", 0, 0.364, 0.1066], ["N", "2a", 0, 0.6693, 0.6445], ["N", "4b", 0.2337, 0.824, 0.1063]], "relaxed_in": "r²SCAN", "starting_structure": "a calculated one from the Alexandria database"}, "ground_state": {"method": "r²SCAN", "program": "our DFT code", "energy_above_hull_meV_per_atom": 19, "magnetic_order": "none"}, "notes_on_the_results": {"notes": ["VASP then ran HSE06 on two of the defect's structures and on the perfect cell, with the atoms held. Those are the states that were stable in r²SCAN or might become so, and the hybrid hasn't tested any other charge. The valence-band top is the perfect cell's highest level, moved by r²SCAN's step from its k-point to the true top, and the gap of 2.7 eV is HSE06's by our DFT code. These values leave out spin–orbit coupling, which hardly changes the ground state's gap.", "As the Fermi level rises through the gap, the defect's charge goes from +1 to 0. (+1/0) is shallow: no deeper state of its electron was found, and a hydrogen-like model with a calculated band mass of 0.21 free-electron masses binds it by roughly 0.034 eV. No negative state was found to be stable in the gap.", "Counting from the valence-band top, the study from r²SCAN's energies, in the same gap, has (+1/0) shallow, about 0.034 eV from the conduction-band bottom by a hydrogen-like model.", "At a charge of +1, it has 4 N at 1.90 to 1.94 Å, where Mg had 4 N at 2.05 to 2.10 Å.", "In HSE06 some of the charge is in a band at a charge of 0, so that state is left out.", "At a charge of −1 the extra electrons spread widely from each of the search's usual starting structures that settled in PBEsol, whose conduction band lies too low. So four distorted starting structures were relaxed again at a k-point where that band lies 0.72 eV higher. None gave a settled structure with those electrons localised in the gap. A DX centre isn't ruled out.", "These further numbers aren't settled. A state at a charge of 0 isn't counted, since some of the charge is in a band. If it is counted, then by HSE06's own states, at +1 and 0, (+1/0) lies 0.52 eV inside the conduction band. The energy of so spread an electron depends on the cell. At its one k-point, the perfect crystal's lowest empty level lies 0.92 eV above the conduction-band bottom, and the electron gains up to 0.16 eV by exchange with itself.", "A shallow level's depth isn't the hybrid's own, since the model takes its mass and permittivity from the study in r²SCAN. HSE06 often makes so wide a gap too narrow, by a few tenths of an eV or, in the widest, by over 2 eV, so levels may lie further from one edge or both than is given, and one just inside the true gap may be missed."]}, "run_times": {"this_property": ["Our DFT code, r²SCAN single point (16 atoms, 48 k-points): 11 s on 4 vCPUs (AMD EPYC).", "Our DFT code, HSE06 single point with band energies (16 atoms, 54 k-points, bands at 2 k-points): 1.7 min on 16 vCPUs (AMD EPYC).", "Our DFT code, r²SCAN single point with band energies (16 atoms, 108 k-points, bands at 4 k-points): 14 s on 4 vCPUs (AMD EPYC).", "Our DFT code, r²SCAN DFPT Γ-point phonons, permittivity and Born charges with their ground state (16 atoms, 72 k-points, further k-points of its own for the field's response): 74 s on 16 vCPUs (AMD EPYC).", "pydefect, finite-size charge corrections, 10 runs: 2 to 3 s each on 4 vCPUs (Intel Xeon), summing to 23 s.", "Its runs, timed or not, include those on the perfect crystal, and the semilocal search for the defect's structures."]}}